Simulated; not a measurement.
{"formula": "MgVF6", "space_group": "C2", "property": "relaxed structure and formation energy", "method": {"name": "r²SCAN+U (U = 1 eV on V)", "program": "dft", "known_error": "On oxides and halides with a U in our tests, it missed measured formation enthalpies by 0.03 eV per atom and volumes by 1% on average. Its competing phases and elements may have used any of our builds. Put on one zero, their energies agreed within 0.13 meV per atom in nine of ten, but about one magnetic run in fifty ended in another state."}, "notes": ["A learned potential took the relaxation's first steps, and DFT finished it. No distortion of lower symmetry was looked for, except any that an order of spins or orbitals brings, so the crystal may be unstable against one.", "The hull is built from a list of measured and predicted phases of these elements, in the same method. Most of those were relaxed by a learned potential and then loosely by DFT, which in a few left the potential's cell as it was.", "The energies of the metals with a U, and of O₂, F₂ and Cl₂, each have a shift that is fitted to measured formation enthalpies.", "In our tests on fluorides of Cr and Co, the method favoured the metal's higher valence by about 0.2 eV per metal atom, which bears on the energy above the hull.", "A label such as F1 counts that element's sites, in the structure's order.", "The formation energy is relative to hcp Mg, V's fitted energy and F₂'s fitted energy.", "In our tests on five chlorides and bromides, the gap in r²SCAN with a U was up to 1.5 eV too narrow. We have tested no fluoride, whose gap may be several eV too narrow.", "r²SCAN+U can choose the wrong magnetic order, or give one to a crystal that really has none.", "A U can give moments to a compound with one d electron that really has none, as it does the metal SrVO₃, and VO₂, whose ions really pair.", "With a U, an order of the d orbitals can distort a crystal far more than it really does."], "caution": "Some of these results are doubtful; see the notes after them.", "values": {"formation_energy_eV_per_atom": -3.324, "energy_above_hull_meV_per_atom": 19, "band_gap_eV": 1.33, "gap_is_direct": true, "least_direct_gap_eV": 1.33, "density_g_per_cm3": 3.42, "volume_Å3_per_atom": 11.48, "magnetic_order": "ferromagnetic", "kind_of_order_is_decided_in_this_method": false, "net_moment_μB_per_formula_unit": 1.0, "dimensions_of_bonding": 3, "is_polar": true, "nearest_neighbours_Å": {"V–F": 1.83, "Mg–F": 1.98}, "neighbours": {"Mg": "6 F (2 at 1.98, 2 at 2.00 and 2 at 2.02 Å) [MgF₆ octahedron, angles 86 to 98°]", "V": "6 F (2 at 1.83, 2 at 1.85 and 2 at 1.87 Å) [VF₆ octahedron, angles 87 to 98°]", "F1": "1 V at 1.85 Å and 1 Mg at 2.00 Å", "F2": "1 V at 1.83 Å and 1 Mg at 2.02 Å", "F3": "1 V at 1.87 Å and 1 Mg at 1.98 Å"}, "shortest_distances_of_other_pairs_Å": {"Mg–V": 3.58}, "lowest_mixture_of_other_formulas": [{"formula": "VF4", "space_group": "P2_1/c", "share_of_atoms": 0.625, "formation_energy_eV_per_atom": -2.985}, {"formula": "MgF2", "space_group": "P4_2/mnm", "share_of_atoms": 0.375, "formation_energy_eV_per_atom": -3.849, "structure_is_from": "the Materials Project"}], "energy_above_that_mixture_meV_per_atom": -15}, "structure": {"cell": {"a": 4.869, "b": 8.257, "c": 4.569, "beta": 90.59}, "sites": [["Mg", "2a", 0, 0, 0], ["V", "2b", 0, 0.663, 0.5], ["F", "4c", 0.1393, 0.825, 0.2638], ["F", "4c", 0.1682, 0.5179, 0.2581], ["F", "4c", 0.1887, 0.1583, 0.258]], "relaxed_in": "r²SCAN+U (U = 1 eV on V)", "before_relaxation": {"source": "a calculated one from the Alexandria database", "space_group": "P312", "cell": {"a": 4.965, "c": 4.592}, "sites": [["Mg", "1a", 0, 0, 0], ["V", "1d", "1/3", "2/3", 0.5], ["F", "6l", 0.0367, 0.3449, 0.2631]]}}, "notes_on_the_results": {"notes": ["Another state ties with parallel spins, which are shown by convention.", "The lowest orders that were compared lie within 1 meV per magnetic atom of each other, so in this method the crystal would order only below about 10 K, if at all, unless other pairs of spins couple more strongly.", "The crystal's relaxation began in space group P312 with 8 atoms in the primitive cell, and didn't keep that symmetry.", "Through its 6 F, Mg shares corners with 6 V. Through its 6 F, V shares corners with 6 Mg.", "The crystal lies 19 meV per atom above another structure of this formula, one from the Materials Project in space group P-1. That structure has a formation energy of −3.343 eV per atom and 12.5 Å³ per atom, and is listed with 8 atoms in its primitive cell. On its own mesh of k-points, that structure's gap is 1.4 eV in r²SCAN+U (a full calculation may find another magnetic order, and a gap that differs by about 1 eV).", "The magnetic order is undecided, since the lowest states are too close to rank with confidence.", "The gap depends on the order: in r²SCAN+U and on the same k-points, another state, with opposed spins and no net moment, has a gap that is 0.13 eV wider.", "Occupations of the d shells' natural orbitals, out of 1 for each spin, with U = 1 eV on V: V, majority 0.98, 0.29, 0.28, 0.19, 0.18 and minority 0.26 × 2, 0.16 × 2, 0.12.", "The electrons with a U may settle in several states, and this is the lowest that a search found in this cell. The orbitals with a U have less symmetry than the starting structure, and the atoms were free to follow.", "The band gap is direct, at the zone-boundary point k = (0, 1, 0). Both edges of the gap belong to the majority spin. The conduction bands are as low at a point near k = (0, 0.72, 0), to within 0.01 eV. Here k is in the reciprocal axes of the conventional cell."]}, "run_times": {"relaxation_and_ground_state": ["The learned potential PET-OMat, first guess at the structure, which DFT may not use (8 atoms): 19 s on 4 vCPUs (AMD EPYC).", "r²SCAN+U single point, 14 runs: from 8 s (8 atoms, 64 k-points, light settings) to 31 s (16 atoms, 32 k-points, spin-polarised, light settings) on 4 vCPUs (Intel Xeon), summing to 4.2 min.", "r²SCAN+U search for the lowest filling of the orbitals, 3 runs (8 atoms, 36 k-points, spin-polarised, light settings): 13 s to 2.9 min each on 4 vCPUs (Intel Xeon), summing to 3.9 min.", "r²SCAN+U relaxation, 3 runs (8 atoms, spin-polarised): from 34 s (5×5×5 k-mesh, 6 steps) to 65 s (90 k-points, 8 steps) on 4 vCPUs (Intel Xeon), summing to 2.5 min.", "r²SCAN+U relaxation, 2 runs (spin-polarised, 2 steps): 23 s (8 atoms, 384 k-points) and 42 s (16 atoms, 192 k-points) on 16 vCPUs (Intel Xeon).", "r²SCAN+U single point with band energies, 2 runs (8 atoms, 384 k-points, spin-polarised): 16 s (bands at 14 k-points) and 30 s (bands at 196 k-points) on 16 vCPUs (Intel Xeon).", "Together these used 73 vCPU-minutes."]}}